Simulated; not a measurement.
{"formula": "K2TlGaF6", "space_group": "R-3", "property": "Bader charges", "method": {"name": "r²SCAN, with Bader's analysis of the density", "program": "our DFT code", "known_error": "In our tests on over 100 crystals, our DFT code's and VASP's mean charges of an element differed by 0.01 e in the median, and by about 0.3 e at most, in perchlorates, where our DFT code's match a calculation with all the electrons."}, "notes": ["A Bader charge is not an oxidation state: in a salt it's usually smaller, and in an alloy it also counts how the atoms share the space.", "Our own script averages the atoms' charges, and gives any maximum of the density on a bond between two like atoms of a non-metal or metalloid to those atoms.", "The values leave out spin–orbit coupling.", "The remaining notes are on the crystal's structure and ground state.", "Without spin–orbit coupling, the gap in r²SCAN of a halide of Tl or Pb is typically about 10% too narrow.", "With spin–orbit coupling a gap in r²SCAN is usually too narrow, so it needn't be nearer the real one than the gap without."], "structure": {"cell": {"a": 6.395, "c": 14.546}, "sites": [["K", "6c", 0, 0, 0.2634], ["Tl", "3a", 0, 0, 0], ["Ga", "3b", 0, 0, 0.5], ["F", "18f", 0.0323, 0.2569, 0.5759]], "relaxed_in": "r²SCAN", "starting_structure": "a calculated one from the Alexandria database"}, "values": {"mean_charges_e": {"K": 0.9, "Tl": 0.88, "Ga": 2.18, "F": -0.81}, "mean_basin_volumes_Å3": {"K": 20.2, "Tl": 29.3, "Ga": 6.5, "F": 15.9}}, "ground_state": {"method": "r²SCAN", "program": "our DFT code", "energy_above_hull_meV_per_atom": 25, "magnetic_order": "none"}, "run_times": {"this_property": ["Our DFT code, r²SCAN single point with Bader charges (10 atoms, 6×6×6 k-mesh): 16 s on 4 vCPUs (AMD EPYC)."]}}